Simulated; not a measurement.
{"formula": "CaLaAgS3", "space_group": "Cmcm", "property": "spin–orbit splittings at the band edges", "method": {"name": "r²SCAN with spin–orbit coupling", "program": "dft", "known_error": "In our tests on 11 semiconductors with no atom heavier than tellurium, r²SCAN's split-off energies were typically 5% under the measured ones (in Carrier and Wei, arXiv:cond-mat/0403409), while its gaps are usually too narrow, and its spin splittings have had only one test against measurement (Sakano et al., arXiv:1205.3005)."}, "notes": ["The bands, and so the gap, were made self-consistent with spin–orbit coupling, with no atom moved.", "The crystal has an inversion, which with time reversal keeps every level twofold, so no band's spins are split.", "Coordinates of k are in the reciprocal axes of the conventional cell.", "The remaining notes are on the crystal's structure and ground state.", "r²SCAN puts Cu's and Ag's filled d levels too high, so such a compound's gap is typically 0.6 to 1.1 eV too narrow, and can close."], "values": {"r²SCAN_gap_without_the_coupling_eV": 2.16, "r²SCAN_gap_with_the_coupling_eV": 2.16, "valence_top_at": "Γ", "conduction_bottom_at": "zone-boundary point k = (0, 1, 0)", "valence_spin_splitting_meV": 0, "valence_spin_splitting_coefficient_α_eV_Å": 0, "conduction_spin_splitting_meV": 0, "conduction_spin_splitting_coefficient_α_eV_Å": 0}, "structure": {"cell": {"a": 4.048, "b": 12.993, "c": 10.908}, "sites": [["Ag", "4c", 0, 0.4826, 0.25], ["Ca", "4c", 0, 0.758, 0.25], ["La", "4a", 0, 0, 0], ["S", "4c", 0, 0.1014, 0.25], ["S", "8f", 0, 0.3555, 0.0776]], "relaxed_in": "r²SCAN", "starting_structure": "a calculated one from the Alexandria database"}, "ground_state": {"method": "r²SCAN", "program": "dft", "energy_above_hull_meV_per_atom": 113, "magnetic_order": "none"}, "notes_on_the_results": {"notes": ["Without the coupling, the valence edge at Γ has three levels within 144 meV. With it, the second pair of levels there lies 102 meV lower than the first, and the third 144 meV lower. The closest fit to one threefold level has a split-off energy of under 1 meV. That doesn't count as a value, since unrelated levels can fit so small an energy by chance.", "Without the coupling, the conduction edge isn't a threefold level that lies clear of the other bands, so it gets no split-off energy."]}, "run_times": {"this_property": ["r²SCAN+SOC single point with band energies (12 atoms, 48 k-points, with a search for the band edges over many further k-points): 23 s on 16 vCPUs (AMD EPYC)."]}}